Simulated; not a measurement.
{"formula": "In(SeO3)F", "space_group": "P-1", "property": "band gap under pressure", "method": {"name": "r²SCAN, from cells of slightly less and more volume with the shape and atoms relaxed, at 0 K", "program": "dft", "known_error": "In our tests of r²SCAN on nine mostly stiff crystals without moments, the gap's dE/d ln V was on average 1.0 eV from the measured one and its dE/dP 7 meV per GPa, though a soft crystal's error per GPa can be many times that."}, "notes": ["The remaining notes are on the crystal's structure and ground state.", "The gap in r²SCAN is typically 20 to 30% too narrow, by our tests."], "values": {"gap_slope_with_pressure_meV_per_GPa": 86.7, "gap_slope_with_log_volume_eV": -3.95, "least_direct_gap_slope_with_log_volume_eV": -2.65, "hydrostatic_bulk_modulus_GPa": 45.6}, "structure": {"cell": {"a": 4.195, "b": 6.478, "c": 6.551, "alpha": 100.99, "beta": 100.52, "gamma": 90.28}, "sites": [["In", "2i", 0.0713, 0.1767, 0.2428], ["Se", "2i", 0.2013, 0.3326, 0.7885], ["O", "2i", 0.0172, 0.8438, 0.108], ["O", "2i", 0.1057, 0.5113, 0.2806], ["O", "2i", 0.2349, 0.1703, 0.5622], ["F", "2i", 0.4359, 0.8059, 0.7904]], "relaxed_in": "r²SCAN", "starting_structure": "a calculated one from the Open Quantum Materials Database"}, "ground_state": {"method": "r²SCAN", "program": "dft", "energy_above_hull_meV_per_atom": 0, "band_gap_eV": 3.64, "magnetic_order": "none"}, "notes_on_the_results": {"notes": ["With 2% less and more volume (steps of 0.02 in ln V), and the shape and atoms relaxed, the pressure changes by +0.93 and −0.89 GPa, which is a bulk modulus of 45.6 GPa. Each 1% of volume changes a by 0.28%, b by 0.39% and c by 0.25%, and the angles too.", "The r²SCAN gap changes by +77 meV when squeezed and by −81 meV when stretched, so dE/d ln V is −3.95 eV and dE/dP is 86.7 meV per GPa.", "The least direct gap changes by +51 meV when squeezed and by −55 meV when stretched, so its dE/d ln V is −2.65 eV and its dE/dP is 58.2 meV per GPa."]}, "run_times": {"this_property": ["r²SCAN relaxation in a fixed cell, 11 runs (12 atoms, 240 k-points): from 17 s (3 steps) to 36 s (6 steps) on 16 vCPUs (AMD EPYC), summing to 4.2 min.", "r²SCAN single point with band energies, 3 runs (12 atoms, 60 k-points, bands at 84 k-points): 4 to 8 s each on 16 vCPUs (AMD EPYC), summing to 19 s.", "Together these used 73 vCPU-minutes."]}}